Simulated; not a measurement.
{"formula": "Sr4As3", "space_group": "Pbam", "property": "band gap under pressure", "method": {"name": "r²SCAN+rVV10, from cells of slightly less and more volume with the shape and atoms relaxed, at 0 K", "program": "our DFT code", "known_error": "In our tests of r²SCAN on nine mostly stiff crystals without moments, the gap's dE/d ln V was on average 1.0 eV from the measured one and its dE/dP 7 meV per GPa, though a soft crystal's error per GPa can be many times that."}, "caution": "The crystal's structure or ground state is in some doubt; see the notes after the results.", "values": {"gap_slope_with_pressure_meV_per_GPa": -45.3, "gap_slope_with_log_volume_eV": 1.73, "least_direct_gap_slope_with_log_volume_eV": 1.26, "hydrostatic_bulk_modulus_GPa": 38.2}, "structure": {"cell": {"a": 12.158, "b": 12.76, "c": 10.953}, "sites": [["Sr", "4e", 0, 0, 0.1843], ["Sr", "4g", 0.1024, 0.2933, 0], ["Sr", "4g", 0.226, 0.5779, 0], ["Sr", "4h", 0.1241, 0.1339, 0.5], ["Sr", "8i", 0.0951, 0.7357, 0.2757], ["Sr", "8i", 0.1745, 0.4333, 0.3221], ["As", "4f", 0, 0.5, 0.1162], ["As", "4g", 0.1391, 0.8578, 0], ["As", "4h", 0.0375, 0.592, 0.5], ["As", "4h", 0.1358, 0.8863, 0.5], ["As", "8i", 0.1628, 0.1772, 0.2341]], "relaxed_in": "r²SCAN+rVV10", "starting_structure": "a measured one from the Crystallography Open Database"}, "ground_state": {"method": "r²SCAN+rVV10", "program": "our DFT code", "energy_above_hull_meV_per_atom": 0, "band_gap_eV": 0.83, "magnetic_order": "none"}, "notes_on_the_results": {"notes": ["With 2% less and more volume (steps of 0.02 in ln V), and the shape and atoms relaxed, the pressure changes by +0.80 and −0.73 GPa, which is a bulk modulus of 38.2 GPa. Each 1% of volume changes a by 0.32%, b by 0.47% and c by 0.21%.", "The r²SCAN+rVV10 gap changes by −35 meV when squeezed and by +34 meV when stretched, so dE/d ln V is 1.73 eV and dE/dP is −45.3 meV per GPa.", "The least direct gap changes by −25 meV when squeezed and by +25 meV when stretched, so its dE/d ln V is 1.26 eV and its dE/dP is −33.0 meV per GPa.", "The remaining notes are on the crystal's structure and ground state.", "An estimate puts this formula's other structure higher. It rests on a stored DFT result in ABINIT's r²SCAN, shifted by a fit to the scale of our DFT code's r²SCAN+rVV10. Only the shift depends on a structure that a learned potential relaxed.", "At its size, the gap in r²SCAN+rVV10 is typically 20 to 40% too narrow, by our tests, and can be under half the real one."]}, "run_times": {"this_property": ["Our DFT code, r²SCAN+rVV10 relaxation in a fixed cell, 6 runs (56 atoms, 36 k-points): from 59 s (3 steps) to 2.2 min (5 steps) on 16 vCPUs (AMD EPYC), summing to 9.7 min.", "Our DFT code, r²SCAN+rVV10 single point with band energies, 3 runs (56 atoms, 3×3×3 k-mesh, bands at 64 k-points): 1.9 to 2.2 min each on 16 vCPUs (AMD EPYC), summing to 6.2 min.", "Together these used 4.2 vCPU-hours."]}}